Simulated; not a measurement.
{"formula": "ScNiRuP2", "space_group": "I-4m2", "property": "magnetic ground state among collinear orders", "method": {"name": "r²SCAN", "program": "dft", "known_error": "On metals of V to Ni other than oxides and halides in our tests, it told rightly whether a magnet has a net moment or is an antiferromagnet in 82 of 96, made strong magnets' net moments 14% too large on average, and gave moments to 13 of 22 that have no magnetic order. Its competing phases and elements may have used any of our builds. Put on one zero, their energies agreed within 0.13 meV per atom in nine of ten, but about one magnetic run in fifty ended in another state."}, "notes": ["The moments are spins alone, and a site's is that within a sphere whose radius is about 0.4 of its atom's shortest bond.", "The polarisation is averaged over about 0.1 eV.", "Moments that are too large can reverse the polarisation's sign, as they do in iron.", "In our tests r²SCAN made most magnetic metals' net moments too large, a few by over half. A weak moment can be several times too large, and even a large one may not be real."], "caution": "Some of these results are doubtful; see the notes after them.", "values": {"magnetic_order": "ferromagnetic", "kind_of_order_is_decided_in_this_method": false, "net_moment_μB_per_formula_unit": 0.19, "magnetisation_T": 0.032, "site_moments_μB": {"Ni": 0.11, "Ru": 0.07}, "spin_polarisation_at_fermi_level_percent": 7, "list_of_orders": [{"order": "parallel spins", "energy_meV_per_magnetic_atom": 0}, {"order": "no moments", "energy_meV_per_magnetic_atom": 0.6}]}, "structure": {"cell": {"a": 3.774, "c": 9.636}, "sites": [["Sc", "2a", 0, 0, 0], ["Ni", "2c", 0, 0.5, 0.25], ["Ru", "2d", 0, 0.5, 0.75], ["P", "4e", 0, 0, 0.3865]], "relaxed_in": "r²SCAN", "starting_structure": "a calculated one from the Open Quantum Materials Database"}, "ground_state": {"method": "r²SCAN", "program": "dft", "energy_above_hull_meV_per_atom": 90}, "notes_on_the_results": {"notes": ["By their coarse meshes of k-points, the list's energies can be several meV off.", "The magnetic order is undecided, since the lowest states are too close to rank with confidence. The values are for one of them. DFT often gives a metal weak moments that the real one lacks, so this one's may not be real.", "No state is clearly lower than this one, of those found from five collinear starts. The list's distances and energies, per Ni or Ru atom, are from rougher runs with fewer k-points, on the structure relaxed from parallel spins. With the full k-points, and relaxed only where that promised a gain, the best other state lies 0.5 meV per Ni or Ru atom higher. One rougher run, whose opposed spins are slight within the atomic spheres, ended 0.5 meV per Ni or Ru atom below parallel spins, and isn't counted among the other states."]}}